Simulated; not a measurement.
{"formula": "Cs2Mn(SO4)F3", "space_group": "P2_1/c", "property": "effective masses", "method": {"name": "r²SCAN+U without spin–orbit coupling or phonons, as the bare bands' conductivity masses, averaged over each edge's carriers at 300 K", "program": "The DFT code and BoltzTraP2 26.3.1"}, "notes": ["A carrier's mass is the harmonic mean over directions.", "The distance to the next band is the least at one k-point, among the states within 0.1 eV of the edge.", "The moments are held in their order, which a real crystal may have lost at 300 K. Another order, even of nearly the same energy, can halve or double a heavy mass.", "Values are capped at 50 mₑ. A heavier mass is only rough, and the interpolation's noise can make it far too light.", "These masses can depend strongly on the U, and with the same U two codes differed by a quarter in one of our tests. Real carriers in such a crystal may hop as small polarons, which are left out.", "Coordinates of k are in the reciprocal axes of the conventional cell.", "The remaining notes are on the crystal's structure and ground state.", "In our tests on oxides, the gap in r²SCAN with a U missed measured ones by 0.5 eV on average, and was about as often too wide as too narrow.", "r²SCAN+U can choose the wrong magnetic order, or give one to a crystal that really has none."], "caution": "Some of these results are doubtful; see the notes after them.", "values": {"electron_mass_mₑ": "over 50", "electron_masses_by_direction_mₑ": {"normal to the bc plane": 28, "along c": "over 50", "along b": "over 50"}, "electron_density_of_states_mass_mₑ": 18, "effective_density_of_conduction_states_at_300_K_per_cm3": 2e+21, "conduction_bottom_at": "zone-boundary point k = (0, 0.5, 0.5)", "distance_to_the_next_conduction_band_of_its_spin_eV": 0.0, "hole_mass_mₑ": 8.9, "hole_masses_by_direction_mₑ": {"at 3° from a": 3.1, "at 3° from the normal to the ab plane": "over 50", "along b": "over 50"}, "hole_density_of_states_mass_mₑ": 7.7, "effective_density_of_valence_states_at_300_K_per_cm3": 5.3e+20, "valence_top_at": "zone-boundary point k = (0.5, 0.5, 0)", "distance_to_the_next_valence_band_of_its_spin_eV": 0.34}, "structure": {"cell": {"a": 7.427, "b": 11.654, "c": 9.235, "beta": 92.79}, "sites": [["Cs", "4e", 0.2061, 0.1859, 0.3282], ["Cs", "4e", 0.286, 0.6879, 0.8208], ["Mn", "2a", 0, 0, 0], ["Mn", "2b", 0.5, 0, 0], ["S", "4e", 0.2519, 0.0023, 0.7066], ["O", "4e", 0.1048, 0.0492, 0.7936], ["O", "4e", 0.1856, 0.5924, 0.1149], ["O", "4e", 0.3303, 0.0954, 0.6244], ["O", "4e", 0.3965, 0.5491, 0.3102], ["F", "4e", 0.0254, 0.6529, 0.4627], ["F", "4e", 0.2378, 0.0042, 0.0906], ["F", "4e", 0.482, 0.1519, 0.9517]], "relaxed_in": "r²SCAN+U (U = 1.7 eV on Mn)", "starting_structure": "a measured one from the Crystallography Open Database"}, "ground_state": {"method": "r²SCAN+U", "program": "dft", "energy_above_hull_meV_per_atom": 0, "magnetic_order": "antiferromagnetic"}, "notes_on_the_results": {"notes": ["Electrons, whose edge lies at the zone-boundary point k = (0, 0.5, 0.5): 27.8 mₑ normal to the bc plane, 140 along c and 410 along b, with a harmonic mean of 66. Their density-of-states mass, with all bands and valleys, is 18.4 mₑ. At the edge's own wavevector, the next band of its spin lies 0.03 eV higher. Among the states within 0.1 eV of the edge, that vertical distance falls to zero.", "Holes, whose edge lies at the zone-boundary point k = (0.5, 0.5, 0): 3.15 mₑ at 3° from a, 55 at 3° from the normal to the ab plane and 84000 along b, with a harmonic mean of 8.93. Their density-of-states mass, with all bands and valleys, is 7.65 mₑ. At the edge's own wavevector, the next band of its spin lies 0.35 eV lower. Among the states within 0.1 eV of the edge, that vertical distance falls to about 0.34 eV.", "The gap of these bands, 2.04 eV, is well under HSE06's, 3.65, but HSE06 can overstate the gaps of such compounds, so either may be the nearer."], "on_the_method": {"known_error": "We have no test on magnets or on bands as narrow as its electrons' and holes', whose masses depend strongly on the functional and the U, and whose real carriers often hop as small polarons."}}, "run_times": {"this_property": ["r²SCAN+U single point with band energies, 5 runs (44 atoms, 48 k-points, spin-polarised): from 50 s (bands at 1 k-point) to 4.9 min (bands at 320 k-points) on 16 vCPUs (AMD EPYC), summing to 13 min.", "BoltzTraP2, band interpolation and Boltzmann transport (44 atoms, 8 bands, 181 irreducible k-points): 3 s on 4 vCPUs (AMD EPYC).", "Together these used 3.6 vCPU-hours."]}}